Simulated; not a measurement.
{"series": "Core levels after adsorption of Ti(OMe)4 on hydroxylated crystalline oxides", "what_changes": "the oxide", "about": "These values are gathered from the members' own records, and the series may have further members that aren't given here. A pair of members is compared in the methods that have both. The methods disagree on it if two put it in opposite orders, each by more than any stated margin, and it's otherwise too close to tell if one is within that margin. Signs are counted likewise. A percentage is null where the mean size is within the margin. Agreement between methods doesn't show that they're right.", "quantities": [{"quantity": "Ti 2p3/2 binding energy from the clean face's vacuum level, in eV", "methods_and_checks": ["Plane-wave PAW DFT in VASP 6.6.1, as the difference of total energies with and without a core hole, corrected on a surface for the hole's periodic images. Each functional takes the same structure, which r²SCAN+rVV10 in our DFT code relaxed, mostly from a learned potential's proposal. Each element's binding energies are tied to one measured line, so the functionals' agreement on their size shows little, and it's their changes between members that test them. The runs have a frozen core, and on our test molecules r²SCAN's 2p shifts of Al, Si, P and S were on average 6 to 7% larger than all-electron PySCF's, by up to 0.6 eV, and some metals' were off by as large a share or more. A small shift whose initial- and final-state parts nearly cancel can be off by a larger one. A member with unlike atoms of an element gives the sort that its note names. Unless the quantity names an element, that atom can be of another element from one member to the next, as the one that binds comes first. Outside metals each face has its own zero, its vacuum level, so a change of binding energy between faces includes that of their potentials, and spectra wouldn't show it as it stands. Members can differ in their site and coverage, and their own records have the known errors."], "members": [{"member": "hydroxylated α-Al₂O₃(0001), with 15.3 bridging OH per nm²", "note": "2p3/2 of Ti in Ti(OMe)4, bonded to 4 O, and to O of the surface; its own record has a doubt; its sort is unchecked against measurements. Its energy was slow to settle, probably as electrons drifted into a level that the hole pulls down, so every functional's value may include some or all of that transfer. Its values, but for PBEsol's, are from a second start, which stops sooner, with less transfer of electrons, and where a transfer is real the first may be the better.", "HSE06": 462.33, "PBEsol": 461.69}, {"member": "hydroxylated monoclinic HfO₂(-111), with 2.3 terminal OH and 2.3 bridging OH per nm²", "note": "2p3/2 of Ti in Ti(OMe)4, bonded to 4 O, and to O of the surface; its own record has a doubt; its sort is unchecked against measurements. Its energy was slow to settle, probably as electrons drifted into a level that the hole pulls down, so every functional's value may include some or all of that transfer.", "HSE06": 463.57, "PBEsol": 462.83}]}, {"quantity": "shift from free Ti(OMe)4's Ti bonded to 4 O, in eV", "methods_and_checks": ["Plane-wave PAW DFT in VASP 6.6.1, as the difference of total energies with and without a core hole, corrected on a surface for the hole's periodic images. Each functional takes the same structure, which r²SCAN+rVV10 in our DFT code relaxed, mostly from a learned potential's proposal. Each element's binding energies are tied to one measured line, so the functionals' agreement on their size shows little, and it's their changes between members that test them. The runs have a frozen core, and on our test molecules r²SCAN's 2p shifts of Al, Si, P and S were on average 6 to 7% larger than all-electron PySCF's, by up to 0.6 eV, and some metals' were off by as large a share or more. A small shift whose initial- and final-state parts nearly cancel can be off by a larger one. A member with unlike atoms of an element gives the sort that its note names. Unless the quantity names an element, that atom can be of another element from one member to the next, as the one that binds comes first. Outside metals each face has its own zero, its vacuum level, so a change of binding energy between faces includes that of their potentials, and spectra wouldn't show it as it stands. Members can differ in their site and coverage, and their own records have the known errors."], "members": [{"member": "hydroxylated α-Al₂O₃(0001), with 15.3 bridging OH per nm²", "note": "2p3/2 of Ti in Ti(OMe)4, bonded to 4 O, and to O of the surface; counted from free Ti(OMe)4's Ti bonded to 4 O; its own record has a doubt; its sort is unchecked against measurements. Its energy was slow to settle, probably as electrons drifted into a level that the hole pulls down, so every functional's value may include some or all of that transfer. Its values, but for PBEsol's, are from a second start, which stops sooner, with less transfer of electrons, and where a transfer is real the first may be the better.", "HSE06": -0.5, "PBEsol": -0.63}, {"member": "hydroxylated monoclinic HfO₂(-111), with 2.3 terminal OH and 2.3 bridging OH per nm²", "note": "2p3/2 of Ti in Ti(OMe)4, bonded to 4 O, and to O of the surface; counted from free Ti(OMe)4's Ti bonded to 4 O; its own record has a doubt; its sort is unchecked against measurements. Its energy was slow to settle, probably as electrons drifted into a level that the hole pulls down, so every functional's value may include some or all of that transfer.", "HSE06": 0.74, "PBEsol": 0.52}]}, {"quantity": "O 1s binding energy from the clean face's vacuum level, in eV", "methods_and_checks": ["Plane-wave PAW DFT in VASP 6.6.1, as the difference of total energies with and without a core hole, corrected on a surface for the hole's periodic images. Each functional takes the same structure, which r²SCAN+rVV10 in our DFT code relaxed, mostly from a learned potential's proposal. Each element's binding energies are tied to one measured line, so the functionals' agreement on their size shows little, and it's their changes between members that test them. The runs have a frozen core, and on our test molecules r²SCAN's 2p shifts of Al, Si, P and S were on average 6 to 7% larger than all-electron PySCF's, by up to 0.6 eV, and some metals' were off by as large a share or more. A small shift whose initial- and final-state parts nearly cancel can be off by a larger one. A member with unlike atoms of an element gives the sort that its note names. Unless the quantity names an element, that atom can be of another element from one member to the next, as the one that binds comes first. Outside metals each face has its own zero, its vacuum level, so a change of binding energy between faces includes that of their potentials, and spectra wouldn't show it as it stands. Members can differ in their site and coverage, and their own records have the known errors."], "members": [{"member": "hydroxylated α-Al₂O₃(0001), with 15.3 bridging OH per nm²", "note": "1s of O in Ti(OMe)4, bonded to C and Ti; its sort is unchecked against measurements", "r²SCAN": 536.07, "HSE06": 536.06, "PBEsol": 536.17}, {"member": "hydroxylated monoclinic HfO₂(-111), with 2.3 terminal OH and 2.3 bridging OH per nm²", "note": "1s of O in Ti(OMe)4, bonded to C and Ti, and to Hf of the surface; its sort is unchecked against measurements", "r²SCAN": 537.39, "HSE06": 537.44, "PBEsol": 537.44}], "agreement": {"margin": 0.1, "all methods": {"on_each_member's_sign": {"agree": 2, "disagree": 0}, "on_each_pair's_order": {"agree": 1, "disagree": 0}}, "HSE06 against r²SCAN": {"on_each_member's_sign": {"agree": 2, "disagree": 0}, "on_each_pair's_order": {"agree": 1, "disagree": 0}, "mean_difference": 0.02, "mean_absolute_difference_as_percent_of_the_mean_size": 0.0, "mean_absolute_difference_in_changes_between_members_as_percent_of_their_mean_size": 4.5}, "PBEsol against r²SCAN": {"on_each_member's_sign": {"agree": 2, "disagree": 0}, "on_each_pair's_order": {"agree": 1, "disagree": 0}, "mean_difference": 0.075, "mean_absolute_difference_as_percent_of_the_mean_size": 0.0, "mean_absolute_difference_in_changes_between_members_as_percent_of_their_mean_size": 3.8}}}, {"quantity": "shift from free Ti(OMe)4's O bonded to C and Ti, in eV", "methods_and_checks": ["Plane-wave PAW DFT in VASP 6.6.1, as the difference of total energies with and without a core hole, corrected on a surface for the hole's periodic images. Each functional takes the same structure, which r²SCAN+rVV10 in our DFT code relaxed, mostly from a learned potential's proposal. Each element's binding energies are tied to one measured line, so the functionals' agreement on their size shows little, and it's their changes between members that test them. The runs have a frozen core, and on our test molecules r²SCAN's 2p shifts of Al, Si, P and S were on average 6 to 7% larger than all-electron PySCF's, by up to 0.6 eV, and some metals' were off by as large a share or more. A small shift whose initial- and final-state parts nearly cancel can be off by a larger one. A member with unlike atoms of an element gives the sort that its note names. Unless the quantity names an element, that atom can be of another element from one member to the next, as the one that binds comes first. Outside metals each face has its own zero, its vacuum level, so a change of binding energy between faces includes that of their potentials, and spectra wouldn't show it as it stands. Members can differ in their site and coverage, and their own records have the known errors."], "members": [{"member": "hydroxylated α-Al₂O₃(0001), with 15.3 bridging OH per nm²", "note": "1s of O in Ti(OMe)4, bonded to C and Ti; counted from free Ti(OMe)4's O bonded to C and Ti; its sort is unchecked against measurements", "r²SCAN": -0.83, "HSE06": -0.86, "PBEsol": -0.82}, {"member": "hydroxylated monoclinic HfO₂(-111), with 2.3 terminal OH and 2.3 bridging OH per nm²", "note": "1s of O in Ti(OMe)4, bonded to C and Ti, and to Hf of the surface; counted from free Ti(OMe)4's O bonded to C and Ti; its sort is unchecked against measurements", "r²SCAN": 0.49, "HSE06": 0.53, "PBEsol": 0.44}], "agreement": {"margin": 0.1, "all methods": {"on_each_member's_sign": {"agree": 2, "disagree": 0}, "on_each_pair's_order": {"agree": 1, "disagree": 0}}, "HSE06 against r²SCAN": {"on_each_member's_sign": {"agree": 2, "disagree": 0}, "on_each_pair's_order": {"agree": 1, "disagree": 0}, "mean_difference": 0.005, "mean_absolute_difference_as_percent_of_the_mean_size": 5.3, "mean_absolute_difference_in_changes_between_members_as_percent_of_their_mean_size": 5.3}, "PBEsol against r²SCAN": {"on_each_member's_sign": {"agree": 2, "disagree": 0}, "on_each_pair's_order": {"agree": 1, "disagree": 0}, "mean_difference": -0.02, "mean_absolute_difference_as_percent_of_the_mean_size": 4.5, "mean_absolute_difference_in_changes_between_members_as_percent_of_their_mean_size": 4.5}}}, {"quantity": "C 1s binding energy from the clean face's vacuum level, in eV", "methods_and_checks": ["Plane-wave PAW DFT in VASP 6.6.1, as the difference of total energies with and without a core hole, corrected on a surface for the hole's periodic images. Each functional takes the same structure, which r²SCAN+rVV10 in our DFT code relaxed, mostly from a learned potential's proposal. Each element's binding energies are tied to one measured line, so the functionals' agreement on their size shows little, and it's their changes between members that test them. The runs have a frozen core, and on our test molecules r²SCAN's 2p shifts of Al, Si, P and S were on average 6 to 7% larger than all-electron PySCF's, by up to 0.6 eV, and some metals' were off by as large a share or more. A small shift whose initial- and final-state parts nearly cancel can be off by a larger one. A member with unlike atoms of an element gives the sort that its note names. Unless the quantity names an element, that atom can be of another element from one member to the next, as the one that binds comes first. Outside metals each face has its own zero, its vacuum level, so a change of binding energy between faces includes that of their potentials, and spectra wouldn't show it as it stands. Members can differ in their site and coverage, and their own records have the known errors."], "members": [{"member": "hydroxylated α-Al₂O₃(0001), with 15.3 bridging OH per nm²", "note": "1s of C in Ti(OMe)4, bonded to 3 H and O; its sort is unchecked against measurements", "r²SCAN": 291.05, "HSE06": 291.07, "PBEsol": 290.97}, {"member": "hydroxylated monoclinic HfO₂(-111), with 2.3 terminal OH and 2.3 bridging OH per nm²", "note": "1s of C in Ti(OMe)4, bonded to 3 H and O; the mean of 3 at 291.83 and 1 at 292.65 in r²SCAN; its sort is unchecked against measurements", "r²SCAN": 292.03, "HSE06": 292.1, "PBEsol": 291.93}], "agreement": {"margin": 0.1, "all methods": {"on_each_member's_sign": {"agree": 2, "disagree": 0}, "on_each_pair's_order": {"agree": 1, "disagree": 0}}, "HSE06 against r²SCAN": {"on_each_member's_sign": {"agree": 2, "disagree": 0}, "on_each_pair's_order": {"agree": 1, "disagree": 0}, "mean_difference": 0.045, "mean_absolute_difference_as_percent_of_the_mean_size": 0.0, "mean_absolute_difference_in_changes_between_members_as_percent_of_their_mean_size": 5.1}, "PBEsol against r²SCAN": {"on_each_member's_sign": {"agree": 2, "disagree": 0}, "on_each_pair's_order": {"agree": 1, "disagree": 0}, "mean_difference": -0.09, "mean_absolute_difference_as_percent_of_the_mean_size": 0.0, "mean_absolute_difference_in_changes_between_members_as_percent_of_their_mean_size": 2.0}}}, {"quantity": "shift from free Ti(OMe)4's C bonded to 3 H and O, in eV", "methods_and_checks": ["Plane-wave PAW DFT in VASP 6.6.1, as the difference of total energies with and without a core hole, corrected on a surface for the hole's periodic images. Each functional takes the same structure, which r²SCAN+rVV10 in our DFT code relaxed, mostly from a learned potential's proposal. Each element's binding energies are tied to one measured line, so the functionals' agreement on their size shows little, and it's their changes between members that test them. The runs have a frozen core, and on our test molecules r²SCAN's 2p shifts of Al, Si, P and S were on average 6 to 7% larger than all-electron PySCF's, by up to 0.6 eV, and some metals' were off by as large a share or more. A small shift whose initial- and final-state parts nearly cancel can be off by a larger one. A member with unlike atoms of an element gives the sort that its note names. Unless the quantity names an element, that atom can be of another element from one member to the next, as the one that binds comes first. Outside metals each face has its own zero, its vacuum level, so a change of binding energy between faces includes that of their potentials, and spectra wouldn't show it as it stands. Members can differ in their site and coverage, and their own records have the known errors."], "members": [{"member": "hydroxylated α-Al₂O₃(0001), with 15.3 bridging OH per nm²", "note": "1s of C in Ti(OMe)4, bonded to 3 H and O; counted from free Ti(OMe)4's C bonded to 3 H and O; its sort is unchecked against measurements", "r²SCAN": -0.9, "HSE06": -0.92, "PBEsol": -0.92}, {"member": "hydroxylated monoclinic HfO₂(-111), with 2.3 terminal OH and 2.3 bridging OH per nm²", "note": "1s of C in Ti(OMe)4, bonded to 3 H and O; the mean of 3 at -0.12 and 1 at 0.70 in r²SCAN; counted from free Ti(OMe)4's C bonded to 3 H and O; its sort is unchecked against measurements", "r²SCAN": 0.08, "HSE06": 0.1, "PBEsol": 0.03}], "agreement": {"margin": 0.1, "all methods": {"on_each_member's_sign": {"agree": 1, "disagree": 0, "too_close_to_tell": 1}, "on_each_pair's_order": {"agree": 1, "disagree": 0}}, "HSE06 against r²SCAN": {"on_each_member's_sign": {"agree": 1, "disagree": 0, "too_close_to_tell": 1}, "on_each_pair's_order": {"agree": 1, "disagree": 0}, "mean_difference": 0.0, "mean_absolute_difference_as_percent_of_the_mean_size": 4.1, "mean_absolute_difference_in_changes_between_members_as_percent_of_their_mean_size": 4.1}, "PBEsol against r²SCAN": {"on_each_member's_sign": {"agree": 1, "disagree": 0, "too_close_to_tell": 1}, "on_each_pair's_order": {"agree": 1, "disagree": 0}, "mean_difference": -0.035, "mean_absolute_difference_as_percent_of_the_mean_size": 7.1, "mean_absolute_difference_in_changes_between_members_as_percent_of_their_mean_size": 3.1}}}, {"quantity": "shift from the substrate's own line, of a surface atom that the species has changed, in eV", "methods_and_checks": ["Plane-wave PAW DFT in VASP 6.6.1, as the difference of total energies with and without a core hole, corrected on a surface for the hole's periodic images. Each functional takes the same structure, which r²SCAN+rVV10 in our DFT code relaxed, mostly from a learned potential's proposal. Each element's binding energies are tied to one measured line, so the functionals' agreement on their size shows little, and it's their changes between members that test them. The runs have a frozen core, and on our test molecules r²SCAN's 2p shifts of Al, Si, P and S were on average 6 to 7% larger than all-electron PySCF's, by up to 0.6 eV, and some metals' were off by as large a share or more. A small shift whose initial- and final-state parts nearly cancel can be off by a larger one. A member with unlike atoms of an element gives the sort that its note names. Unless the quantity names an element, that atom can be of another element from one member to the next, as the one that binds comes first. Outside metals each face has its own zero, its vacuum level, so a change of binding energy between faces includes that of their potentials, and spectra wouldn't show it as it stands. Members can differ in their site and coverage, and their own records have the known errors."], "members": [{"member": "hydroxylated α-Al₂O₃(0001), with 15.3 bridging OH per nm²", "note": "1s of surface O bonded to H and 2 Al, and to Ti of the species; its sort is unchecked against measurements", "r²SCAN": 1.64, "HSE06": 1.7, "PBEsol": 1.49}, {"member": "hydroxylated monoclinic HfO₂(-111), with 2.3 terminal OH and 2.3 bridging OH per nm²", "note": "4f7/2 of surface Hf bonded to 6 O, and to O of the species; its sort is unchecked against measurements", "r²SCAN": 0.18, "HSE06": 0.21, "PBEsol": 0.16}], "agreement": {"margin": 0.1, "all methods": {"on_each_member's_sign": {"agree": 2, "disagree": 0}, "on_each_pair's_order": {"agree": 1, "disagree": 0}}, "HSE06 against r²SCAN": {"on_each_member's_sign": {"agree": 2, "disagree": 0}, "on_each_pair's_order": {"agree": 1, "disagree": 0}, "mean_difference": 0.045, "mean_absolute_difference_as_percent_of_the_mean_size": 4.9, "mean_absolute_difference_in_changes_between_members_as_percent_of_their_mean_size": 2.1}, "PBEsol against r²SCAN": {"on_each_member's_sign": {"agree": 2, "disagree": 0}, "on_each_pair's_order": {"agree": 1, "disagree": 0}, "mean_difference": -0.085, "mean_absolute_difference_as_percent_of_the_mean_size": 9.3, "mean_absolute_difference_in_changes_between_members_as_percent_of_their_mean_size": 8.9}}}]}